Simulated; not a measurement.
{"material": "amorphous SiO₂/largely crystalline HfO₂ with an oxide layer of 75% La and 25% P", "family": "dipole layers between amorphous silica and largely crystalline hafnia", "design": {"dopant": "La", "codopant": "P", "share": 25}, "added_cations_1e14_per_cm2": {"La": 5.44, "P": 1.81}, "method": "Learned potentials made this structure. NEP89 quenched the two films, and PET-MAD relaxed them, and then, with every mass set to 25 u, melted the middle of the stack at 5000 K, held it at 3200 K for 4.5 ps, cooled it to 1400 K in 9 ps and then to 100 K, and relaxed it. r²SCAN at 500 eV (PAW, Γ point, dipole correction) then relaxed it for up to 12 steps, towards 0.12 eV/Å. Atoms tagged 0 stayed where the potentials put them, and those tagged 2 moved as one body. The undoped stacks' and crystalline oxides' values were calculated beforehand in the DFT code, with the same PAW files. A threshold shift is the vacuum step of a blank, which is the same stack with a layer of HfO₂, less this stack's. In trials with P alone, no chain of bonds joined the silica to the hafnia in 3 of 16 cells. The shift of such a cell is that of two separate faces with the oxide between them, and not of a bonded gate stack.", "check_against_measurements": "This method missed its check: for six elements, differences between mean shifts were 0.32 V off, where 0.25 was allowed and predicting no change gives 0.44. That supports a large change's direction, and not its size. The other quantities are unchecked. No measured shift was compared for P.", "limits": "There is no silicon channel, gate metal or fixed charge, and the layer was put at the interface by hand. The potentials have no explicit long-range electrostatics. PET-MAD's energies favour large dipoles more than r²SCAN's do, so it probably exaggerates differences between layers. The slab's free faces can set its gap. The melt's height is fixed by an assumed volume for each oxide, which the added thickness mostly repeats.", "note": "This is one small glass. Its step scatters from glass to glass by 0.6 to 1.2 V, depending on the layer, so only the mean of many is a prediction. A state's shares are as the DFT code divides it among the atoms, and another division would give other shares.", "zero_of_the_shifts": "The blank only adds HfO₂ to HfO₂, which should shift nothing, yet its vacuum step lies 0.26 ± 0.05 V from that of the stack with no layer, for an unknown cause. So the zero of these shifts is unsure by about that much, and those from the blank were mostly more negative than the measured ones.", "threshold_shift_of_all_cells_V": {"mean": -0.515, "standard_error": 0.074, "cells": 128, "mean_from_the_stack_with_no_layer": -0.25}, "r2SCAN": {"vacuum_step_hafnia_less_silica_eV": -1.135, "slab_gap_eV": 3.837, "highest_filled_state_shares": {"O": 0.95, "Si": 0.0, "Hf": 0.05, "La": 0.0, "P": 0.0}, "lowest_empty_state_shares": {"O": 0.16, "Si": 0.0, "Hf": 0.09, "La": 0.76, "P": 0.0}, "threshold_shift_V": -0.525, "largest_force_left_eV_per_angstrom": 0.11, "dopants": {"La": {"effective_coordination_number": 5.59, "oxygen_bond_angstrom": 2.442, "share_of_its_oxygens_on_Si": 0.24, "share_of_its_oxygens_on_Hf": 0.69}, "P": {"effective_coordination_number": 3.87, "oxygen_bond_angstrom": 1.537, "share_of_its_oxygens_on_Si": 0.38, "share_of_its_oxygens_on_Hf": 0.25}}, "Si_O_Si_bridges": 44, "oxygens_on_one_Si": 9, "O_O_bonds": 0}, "structure_from_the_learned_potentials": {"cell_angstrom": [10.5, 10.5, 30.0], "elements": "O O O O O O Si O O O O Si O Si O O O O O O Si Si O O O Si O O Si Si O O Si O O O Si Si O O O Si O Si O Si O O O O O Si Si Si O O Si Si O Si O Si O Si O O O Si O O O Si O Hf Hf O O Hf O Hf Hf O O Hf O O Hf O O O O O Hf Hf Hf O O O O O O Hf O Hf O O O Hf O Hf O Hf Hf Hf O O Hf O O O O O O Hf O O O O O O O O Hf O O O Hf Hf O O Hf Hf O O La O O La O La O O O O O La O O La P La O O P O O", "tags": "0111001010010010101010111001010000101100101101000110011100100100110111011222112211222222211111112221222212221112211111212111122211211221212221111111111111111111111111", "positions_angstrom": [[5.513, 0.102, 5.674], [9.575, 0.591, 9.848], [10.273, 6.772, 12.239], [5.99, 6.881, 10.529], [1.048, 9.253, 6.437], [4.401, 6.578, 8.562], [4.382, 3.204, 9.782], [0.268, 1.223, 5.632], [4.389, 4.21, 11.072], [9.171, 1.807, 7.619], [7.974, 6.078, 5.504], [4.984, 3.849, 12.555], [6.774, 4.021, 6.483], [9.333, 6.546, 8.246], [7.846, 1.033, 11.843], [2.059, 8.61, 8.751], [9.005, 9.03, 11.361], [5.366, 3.629, 8.564], [9.272, 6.759, 9.861], [2.837, 3.448, 9.124], [5.07, 7.715, 9.483], [8.251, 4.642, 6.283], [8.438, 3.562, 16.479], [7.845, 6.849, 12.254], [5.387, 1.921, 19.977], [6.03, 10.327, 8.688], [4.247, 4.987, 6.52], [6.419, 0.012, 10.224], [10.263, 1.562, 8.771], [2.475, 8.789, 10.281], [8.074, 7.434, 7.691], [4.642, 2.486, 6.265], [9.298, 1.867, 5.999], [9.106, 3.44, 5.561], [10.442, 0.543, 12.279], [2.879, 0.58, 6.173], [6.183, 1.126, 11.49], [1.267, 6.225, 11.793], [4.71, 0.629, 8.147], [7.489, 8.835, 5.578], [2.4, 0.634, 13.335], [4.408, 0.924, 6.557], [1.885, 7.533, 11.1], [1.536, 0.794, 12.003], [7.22, 0.104, 7.634], [9.012, 5.057, 16.955], [5.75, 8.758, 8.451], [9.016, 5.047, 7.672], [2.831, 7.26, 6.617], [1.768, 2.34, 11.417], [2.005, 10.201, 10.876], [1.318, 0.357, 6.553], [1.547, 7.996, 7.343], [1.564, 3.429, 10.197], [1.986, 5.918, 13.18], [1.259, 4.905, 10.838], [7.268, 7.373, 6.258], [4.265, 6.544, 6.94], [5.908, 2.47, 12.61], [5.257, 3.793, 6.952], [1.049, 0.831, 8.09], [6.251, 6.643, 12.093], [5.643, 7.14, 6.298], [7.098, 10.354, 6.022], [3.87, 3.588, 13.691], [4.074, 8.61, 10.395], [0.276, 7.023, 7.626], [9.144, 0.187, 11.352], [5.836, 5.26, 12.808], [0.234, 2.974, 9.407], [8.124, 0.929, 5.36], [9.078, 7.416, 11.33], [10.377, 8.872, 19.385], [0.461, 1.985, 24.209], [0.462, 7.24, 24.207], [5.714, 3.138, 24.63], [7.549, 0.133, 18.816], [8.313, 8.765, 18.839], [9.215, 8.39, 24.632], [9.212, 9.825, 23.103], [0.45, 0.159, 20.262], [9.051, 10.303, 20.944], [2.206, 8.388, 24.633], [7.461, 7.241, 24.212], [7.461, 0.736, 22.622], [3.96, 0.736, 22.62], [2.211, 4.574, 23.11], [5.712, 8.389, 24.64], [9.212, 5.947, 24.58], [4.308, 5.982, 19.25], [1.409, 4.16, 18.148], [4.074, 9.31, 19.124], [2.949, 5.537, 17.626], [4.032, 0.383, 20.405], [7.315, 1.013, 20.597], [0.286, 2.16, 19.788], [7.465, 3.462, 22.816], [3.961, 5.987, 22.625], [0.464, 5.978, 22.628], [1.875, 7.125, 18.425], [0.463, 3.453, 22.818], [3.961, 7.238, 24.212], [5.708, 0.698, 24.577], [2.21, 9.823, 23.102], [3.937, 3.728, 17.99], [0.461, 8.702, 22.809], [2.214, 5.945, 24.582], [5.713, 4.578, 23.106], [2.282, 4.572, 20.764], [4.696, 9.298, 17.22], [6.537, 4.536, 18.387], [5.711, 9.826, 23.108], [9.215, 4.576, 23.109], [0.388, 4.087, 19.915], [5.744, 4.477, 20.997], [9.352, 4.687, 21.046], [4.147, 3.71, 19.952], [9.358, 4.927, 18.548], [2.209, 3.135, 24.638], [1.29, 0.163, 18.302], [3.962, 3.461, 22.821], [5.794, 10.092, 21.044], [2.489, 2.289, 15.979], [7.568, 4.814, 20.13], [4.487, 6.998, 16.822], [9.21, 0.695, 24.576], [3.962, 8.709, 22.823], [0.461, 0.729, 22.624], [2.81, 9.167, 16.565], [5.024, 0.712, 16.843], [7.46, 5.988, 22.628], [9.916, 2.7, 14.594], [6.145, 6.471, 17.894], [9.212, 3.137, 24.635], [5.71, 5.947, 24.58], [6.559, 8.468, 17.619], [7.462, 1.992, 24.205], [1.806, 2.131, 17.812], [7.46, 8.71, 22.821], [2.21, 0.693, 24.574], [3.96, 1.988, 24.206], [0.97, 8.752, 17.511], [2.223, 9.866, 20.982], [8.222, 1.246, 15.969], [2.854, 7.609, 14.734], [7.342, 9.087, 14.082], [0.752, 8.153, 15.498], [1.472, 3.965, 14.526], [4.892, 9.318, 14.782], [6.662, 2.2, 17.664], [7.464, 6.908, 19.484], [10.125, 5.49, 15.88], [7.77, 6.116, 16.64], [9.345, 8.575, 17.162], [5.461, 7.856, 12.923], [4.123, 1.36, 14.606], [2.553, 5.558, 15.734], [5.588, 10.432, 12.705], [9.122, 7.587, 15.079], [9.304, 2.298, 15.912], [3.042, 7.339, 20.546], [4.934, 1.838, 10.492], [10.401, 2.092, 16.968], [5.925, 9.208, 13.634], [7.851, 2.762, 19.85], [2.92, 1.945, 19.672]]}, "structure_after_r2SCAN": {"cell_angstrom": [10.5, 10.5, 30.0], "elements": "O O O O O O Si O O O O Si O Si O O O O O O Si Si O O O Si O O Si Si O O Si O O O Si Si O O O Si O Si O Si O O O O O Si Si Si O O Si Si O Si O Si O Si O O O Si O O O Si O Hf Hf O O Hf O Hf Hf O O Hf O O Hf O O O O O Hf Hf Hf O O O O O O Hf O Hf O O O Hf O Hf O Hf Hf Hf O O Hf O O O O O O Hf O O O O O O O O Hf O O O Hf Hf O O Hf Hf O O La O O La O La O O O O O La O O La P La O O P O O", "tags": "0111001010010010101010111001010000101100101101000110011100100100110111011222112211222222211111112221222212221112211111212111122211211221212221111111111111111111111111", "positions_angstrom": [[5.513, 0.102, 5.674], [9.612, 0.574, 9.838], [10.333, 6.764, 12.253], [6.034, 6.937, 10.518], [1.048, 9.253, 6.437], [4.401, 6.578, 8.562], [4.38, 3.224, 9.777], [0.268, 1.223, 5.632], [4.464, 4.302, 11.0], [9.171, 1.807, 7.619], [7.974, 6.078, 5.504], [5.082, 3.955, 12.47], [6.774, 4.021, 6.483], [9.333, 6.546, 8.246], [7.924, 1.071, 11.802], [2.059, 8.61, 8.751], [9.114, 9.036, 11.344], [5.366, 3.629, 8.564], [9.308, 6.746, 9.858], [2.837, 3.448, 9.124], [5.068, 7.717, 9.481], [8.251, 4.642, 6.283], [8.718, 3.951, 16.267], [7.917, 6.897, 12.23], [5.813, 2.408, 19.775], [6.03, 10.327, 8.688], [4.247, 4.987, 6.52], [6.466, 0.088, 10.189], [10.263, 1.562, 8.771], [2.483, 8.838, 10.259], [8.074, 7.434, 7.691], [4.642, 2.486, 6.265], [9.298, 1.867, 5.999], [9.106, 3.44, 5.561], [10.506, 0.543, 12.288], [2.879, 0.58, 6.173], [6.262, 1.224, 11.439], [1.34, 6.276, 11.768], [4.71, 0.629, 8.147], [7.489, 8.835, 5.578], [2.493, 0.56, 13.3], [4.408, 0.924, 6.557], [1.815, 7.61, 11.034], [1.598, 0.811, 12.003], [7.22, 0.104, 7.634], [9.337, 5.422, 16.763], [5.75, 8.758, 8.451], [9.016, 5.047, 7.672], [2.831, 7.26, 6.617], [1.813, 2.354, 11.427], [2.043, 10.262, 10.825], [1.318, 0.357, 6.553], [1.547, 7.996, 7.343], [1.574, 3.434, 10.21], [2.192, 6.106, 13.096], [1.31, 4.92, 10.86], [7.268, 7.373, 6.258], [4.265, 6.544, 6.94], [6.068, 2.624, 12.494], [5.257, 3.793, 6.952], [1.049, 0.831, 8.09], [6.329, 6.741, 12.08], [5.643, 7.14, 6.298], [7.098, 10.354, 6.022], [3.965, 3.651, 13.58], [4.075, 8.605, 10.407], [0.276, 7.023, 7.626], [9.211, 0.2, 11.352], [5.862, 5.384, 12.795], [0.239, 2.969, 9.427], [8.124, 0.929, 5.36], [9.161, 7.423, 11.319], [10.721, 9.365, 19.196], [0.898, 2.567, 24.043], [0.898, 7.822, 24.041], [6.15, 3.72, 24.465], [7.948, 0.555, 18.661], [8.678, 9.182, 18.601], [9.652, 8.971, 24.466], [9.649, 10.406, 22.937], [0.857, 0.64, 20.078], [9.498, 10.867, 20.818], [2.643, 8.969, 24.467], [7.898, 7.823, 24.046], [7.897, 1.317, 22.457], [4.397, 1.317, 22.454], [2.648, 5.156, 22.944], [6.148, 8.971, 24.474], [9.648, 6.529, 24.415], [4.717, 6.449, 19.103], [1.79, 4.648, 17.992], [4.475, 9.764, 19.002], [3.331, 6.002, 17.491], [4.456, 0.882, 20.242], [7.76, 1.483, 20.419], [0.723, 2.658, 19.612], [7.901, 4.044, 22.65], [4.398, 6.568, 22.459], [0.901, 6.56, 22.462], [2.245, 7.605, 18.271], [0.9, 4.034, 22.652], [4.397, 7.819, 24.046], [6.145, 1.279, 24.411], [2.647, 10.404, 22.936], [4.314, 4.198, 17.831], [0.898, 9.284, 22.643], [2.651, 6.527, 24.416], [6.15, 5.16, 22.94], [2.703, 5.102, 20.591], [5.038, 9.674, 17.083], [6.889, 4.954, 18.218], [6.148, 10.408, 22.942], [9.652, 5.158, 22.943], [0.798, 4.594, 19.757], [6.178, 4.988, 20.837], [9.776, 5.238, 20.867], [4.592, 4.219, 19.79], [9.715, 5.331, 18.345], [2.646, 3.716, 24.472], [1.66, 0.627, 18.128], [4.398, 4.042, 22.655], [6.218, 10.617, 20.886], [2.831, 2.608, 15.906], [7.994, 5.241, 19.928], [4.836, 7.419, 16.685], [9.647, 1.277, 24.41], [4.399, 9.291, 22.657], [0.897, 1.31, 22.458], [3.152, 9.617, 16.371], [5.38, 1.075, 16.668], [7.897, 6.57, 22.462], [10.158, 3.001, 14.382], [6.528, 6.886, 17.71], [9.648, 3.719, 24.47], [6.146, 6.529, 24.414], [6.926, 8.886, 17.418], [7.898, 2.573, 24.039], [2.171, 2.597, 17.736], [7.897, 9.291, 22.655], [2.647, 1.274, 24.408], [4.397, 2.569, 24.04], [1.327, 9.196, 17.325], [2.636, 10.393, 20.816], [8.63, 1.576, 15.937], [3.167, 7.94, 14.552], [7.606, 9.292, 13.836], [1.119, 8.488, 15.345], [1.713, 4.283, 14.568], [5.24, 9.534, 14.753], [6.977, 2.608, 17.482], [7.856, 7.333, 19.265], [10.472, 5.816, 15.695], [8.13, 6.512, 16.433], [9.719, 8.982, 16.947], [5.618, 8.015, 12.904], [4.214, 1.465, 14.514], [2.957, 5.936, 15.606], [5.676, 10.563, 12.626], [9.498, 7.926, 14.883], [9.63, 2.687, 15.757], [3.462, 7.833, 20.388], [4.916, 1.869, 10.513], [10.794, 2.678, 16.763], [6.159, 9.384, 13.533], [8.291, 3.222, 19.67], [3.34, 2.437, 19.525]]}, "run_times": ["melt and quench of 2 cells with the learned potential PET-MAD, 64 runs (166 atoms): 2,518 to 6,995 s each on 4 vCPUs (AMD EPYC, Intel Xeon).", "r²SCAN relaxation, 128 runs (166 atoms): 120 to 967 s each on 16 vCPUs (AMD EPYC, Intel Xeon).", "HSE06 single point, 4 runs (166 atoms): 465 to 1,938 s each on 16 vCPUs (AMD EPYC, Intel Xeon)."]}